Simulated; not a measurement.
{"formula": "Na2CuHgBr6", "space_group": "P1", "property": "magnetic ground state among collinear orders", "method": {"name": "r²SCAN+rVV10", "program": "dft", "known_error": "On insulators without a U in our tests, it told rightly whether a magnet has a net moment or is an antiferromagnet in 124 of 135, missed measured ordered moments by 0.4 μB on average, and gave an order to 9 of 22 that really have none. Its competing phases and elements may have used any of our builds. Put on one zero, their energies agreed within 0.13 meV per atom in nine of ten, but about one magnetic run in fifty ended in another state."}, "notes": ["The moments are spins alone, and a site's is that within a sphere whose radius is about 0.4 of its atom's shortest bond.", "A label such as Br1 counts that element's sites, in the structure's order.", "The values with spin–orbit coupling rest on a further run, with no atom moved and the spins started along c. All the others leave it out.", "r²SCAN binds monovalent Cu in halides too weakly against divalent Cu and the metal, by 0.3 to 0.5 eV for each Cu atom in our tests against measurement. So it makes the real CuCl, CuBr and CuI unstable, and halides with less Cu too stable.", "Without a U, the gap in r²SCAN+rVV10 of a compound with moments on an open d shell can be several times too narrow."], "caution": "Some of these results are doubtful; see the notes after them.", "values": {"magnetic_order": "antiferromagnetic", "kind_of_order_is_decided_in_this_method": true, "net_moment_μB_per_formula_unit": 0.0, "site_moments_μB": {"Cu": [0.48, -0.48], "Br1": [0.08, -0.08], "Br3": [0.08, -0.08], "Br4": [0.08, -0.08], "Br6": [0.08, -0.08]}, "with_spin_orbit": {"sizes_of_spin_moments_μB": {"Cu": 0.48}}, "without_it_on_the_same_k_points": {"sizes_of_spin_moments_μB": {"Cu": 0.48}}, "list_of_orders": [{"order": "the ground state's order (spins opposed in all of the Cu–Cu pairs at 6.85 Å, none at 7.10 Å and none at 7.30 Å)", "energy_meV_per_magnetic_atom": -1.8}, {"order": "spins opposed in none of the Cu–Cu pairs at 6.85 Å, all at 7.10 Å and none at 7.30 Å", "energy_meV_per_magnetic_atom": -1.4}, {"order": "spins opposed in all of the Cu–Cu pairs at 6.85 Å, all at 7.10 Å and all at 7.30 Å", "energy_meV_per_magnetic_atom": -1.3}, {"order": "spins opposed in none of the Cu–Cu pairs at 6.85 Å, none at 7.10 Å and all at 7.30 Å", "energy_meV_per_magnetic_atom": -1.2}, {"order": "parallel spins", "energy_meV_per_magnetic_atom": 0}]}, "structure": {"cell": {"a": 6.851, "b": 7.101, "c": 7.305, "alpha": 66.93, "beta": 64.43, "gamma": 64.41}, "sites": [["Na", "1a", 0, 0, 0], ["Na", "1a", 0.4588, 0.5257, 0.5268], ["Cu", "1a", 0.6729, 0.6808, 0.9497], ["Hg", "1a", 0.183, 0.1996, 0.4241], ["Br", "1a", 0.3134, 0.6013, 0.1694], ["Br", "1a", 0.4079, 0.0943, 0.6681], ["Br", "1a", 0.5853, 0.8982, 0.1839], ["Br", "1a", 0.7625, 0.4364, 0.7465], ["Br", "1a", 0.915, 0.2959, 0.227], ["Br", "1a", 1.0081, 0.7929, 0.7196]], "relaxed_in": "r²SCAN+rVV10", "starting_structure": "a calculated one from the Alexandria database"}, "ground_state": {"method": "r²SCAN+rVV10", "program": "dft", "energy_above_hull_meV_per_atom": 53}, "notes_on_the_results": {"notes": ["By their coarse meshes of k-points, the list's energies can be several meV off.", "Spins are opposed in all of the Cu–Cu pairs at 6.85 Å and in none at 7.10 Å. The spins form alternating (100) layers, 5.9 Å apart. With its spins parallel, the net moment is 1.00 μB per formula unit, which counts the spin outside the spheres too.", "This is the lowest state found from nine collinear starts. The list's distances and energies, per Cu, are from rougher runs with fewer k-points, on the structure relaxed from parallel spins. With the full k-points, and relaxed only where that promised a gain, this state lies 1.6 meV per Cu below parallel spins. Relaxing this order promised next to no gain, so its structure is the one to which the parallel start relaxed. The list leaves out further states, from +0.9 up."]}}